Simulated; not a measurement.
{"formula": "Pd5IrSe12", "space_group": "C2/m", "property": "relaxed structure and formation energy", "method": {"name": "r²SCAN+rVV10", "program": "dft", "known_error": "On layered crystals in our tests, it missed measured formation enthalpies by 0.08 eV per atom and volumes by 1.9% on average. Its competing phases and elements may have used any of our builds. Put on one zero, their energies agreed within 0.13 meV per atom in nine of ten, but about one magnetic run in fifty ended in another state."}, "notes": ["A learned potential took the relaxation's first steps, and DFT finished it. No distortion of lower symmetry was looked for, except any that an order of spins or orbitals brings, so the crystal may be unstable against one.", "The values with spin–orbit coupling rest on a further run, with no atom moved. All the others leave it out.", "The hull is built from a list of measured and predicted phases of these elements, in the same method. Most of those were relaxed by a learned potential and then loosely by DFT, which in a few left the potential's cell as it was.", "In our tests the cohesive energies of 22 transition metals missed by 0.4 eV per atom on average, and a compound carries its elements' errors in proportion.", "The states at the Fermi level are averaged over about 0.1 eV.", "A label such as Pd1 counts that element's sites, in the structure's order.", "The formation energy is relative to fcc Pd (ferromagnetic in r²SCAN+rVV10, unlike the real metal; the moments lower that metal by about 10 meV per Pd atom), fcc Ir and trigonal Se.", "Our list of phases has no other structure of this formula, so none was compared."], "structure": {"cell": {"a": 6.427, "b": 11.137, "c": 10.711, "beta": 101.55}, "sites": [["Pd", "2a", 0, 0, 0], ["Pd", "4g", 0, 0.3334, 0], ["Pd", "4h", 0, 0.1667, 0.5], ["Ir", "2d", 0, 0.5, 0.5], ["Se", "4i", 0.1289, 0, 0.3771], ["Se", "4i", 0.2924, 0, 0.875], ["Se", "8j", 0.1239, 0.335, 0.377], ["Se", "8j", 0.2086, 0.1663, 0.125]], "relaxed_in": "r²SCAN+rVV10", "before_relaxation": {"source": "a calculated one from the Alexandria database", "space_group": "C2/m", "cell": {"a": 6.532, "b": 11.334, "c": 10.897, "beta": 102.17}, "sites": [["Pd", "2a", 0, 0, 0], ["Pd", "4g", 0, 0.3333, 0], ["Pd", "4h", 0, 0.1668, 0.5], ["Ir", "2d", 0, 0.5, 0.5], ["Se", "4i", 0.1278, 0, 0.3799], ["Se", "4i", 0.2913, 0, 0.878], ["Se", "8j", 0.1219, 0.3353, 0.3796], ["Se", "8j", 0.2098, 0.1664, 0.1222]]}}, "values": {"formation_energy_eV_per_atom": -0.315, "energy_above_hull_meV_per_atom": 23, "cohesive_energy_eV_per_atom": 3.77, "band_gap_eV": 0.0, "states_at_fermi_level_per_eV_per_atom": 0.22, "unenhanced_sommerfeld_coefficient_mJ_per_K2_per_mol_of_atoms": 0.52, "density_g_per_cm3": 7.39, "volume_Å3_per_atom": 20.87, "magnetic_order": "none", "formation_energy_with_spin_orbit_eV_per_atom": -0.315, "band_gap_with_spin_orbit_eV": 0.0, "states_at_fermi_level_with_spin_orbit_per_eV_per_atom": 0.22, "dimensions_of_bonding": 2, "is_polar": false, "nearest_neighbours_Å": {"Ir–Se": 2.48, "Pd–Se": 2.51}, "neighbours": {"Pd1, Pd2 and Pd3": "6 Se at 2.51 to 2.52 Å [PdSe₆ octahedron, angles 83 to 96°]", "Ir": "6 Se at 2.48 Å [IrSe₆ octahedron, angles 85 to 95°]", "Se1 and Se3": "1 Ir at 2.48 Å and 2 Pd at 2.51 Å", "Se2 and Se4": "3 Pd at 2.51 to 2.52 Å"}, "shortest_distances_of_other_pairs_Å": {"Pd–Pd": 3.71, "Pd–Ir": 3.71}, "lowest_mixture_of_other_formulas": [{"formula": "PdSe2", "space_group": "P-3m1", "share_of_atoms": 0.833, "formation_energy_eV_per_atom": -0.323, "structure_is_by_analogy": true}, {"formula": "IrSe2", "space_group": "Pnma", "share_of_atoms": 0.167, "formation_energy_eV_per_atom": -0.414, "structure_is_from": "the Materials Project"}], "energy_above_that_mixture_meV_per_atom": 23}, "notes_on_the_results": {"notes": ["Through their 6 Se, Pd1 and Pd2 each share edges with 6 Pd. Through its 6 Se, Pd3 shares edges with 3 Pd and 3 Ir. Through its 6 Se, Ir shares edges with 6 Pd.", "The strongest bonds, judged by their lengths, form layers, and the shortest contact between those is Se–Se at 3.40 Å.", "The PdSe₂ in the mixture lies 9 meV per atom below a measured form, which is in space group Pbca (COD 1539273).", "No lower state came from starting with parallel spins."]}, "run_times": {"relaxation_and_ground_state": ["The learned potential PET-MAD, first guess at the structure, which DFT may not use (18 atoms): 14 s on 4 vCPUs (AMD EPYC).", "r²SCAN+rVV10 single point, 4 runs (18 atoms): from 9 s (24 k-points, spin-polarised) to 27 s (96 k-points, spin-polarised, light settings) on 16 vCPUs, summing to 74 s.", "r²SCAN+rVV10 relaxation, 2 runs (18 atoms): 31 s (120 k-points, 7 steps) and 61 s (288 k-points, 4 steps) on 16 vCPUs.", "r²SCAN+rVV10 single point with band energies (18 atoms, 120 k-points, bands at 172 k-points): 51 s on 16 vCPUs (Intel Xeon).", "r²SCAN+rVV10 single point with density of states (18 atoms, 75 k-points, 600-point k-mesh for the density of states): 30 s on 16 vCPUs (AMD EPYC).", "r²SCAN+rVV10+SOC single point with density of states (18 atoms, 75 k-points, 600-point k-mesh for the density of states): 3.5 min on 16 vCPUs (Intel Xeon).", "Together these used 2.1 vCPU-hours."]}}